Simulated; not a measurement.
{"formula": "ZrVZn4", "space_group": "F-43m", "property": "optical response and colour of a metal", "method": {"name": "r²SCAN", "program": "dft", "known_error": "In our tests on 21 metals, its reflectance near 633 nm missed the measured one by 4 percentage points in the median, but by 19 to 28 in copper, TiN and AuAl₂, and in an earlier test by 38 in VN."}, "notes": ["The spectrum is that of independent particles, without local fields or spin–orbit coupling. The free electrons' damping isn't calculated, but taken as 0.1 eV. The transitions between bands are smeared by 0.1 eV, and their lifetimes, which would smooth peaks and dips, are left out.", "A reflectance is a flat surface's at normal incidence, and the colour is that of its mirror reflection in daylight. They and ε are means over polarisations. The film is free-standing and has that mean ε, and the sunlight is AM1.5G. The sphere is far smaller than the wavelength, and a value for a range is a mean over photon energy.", "These are the figures of the magnetic order that is given, and can change much with that order. The plasma energy and colour can be far off if the moments are false.", "The lowest plasmon is taken as the first energy at which ε₁ rises through zero with an ε₂ under 2, or under 5 if that zero is sharp. The strongest peak of energy loss can lie far higher. Over 8 eV ε₁ often grazes zero, so the plasmon can be many eV wide, and another zero could have counted. Its energy hasn't been tested against measurement.", "The remaining notes are on the crystal's structure and ground state.", "r²SCAN can give a metal moments that are too large, or that the real one lacks, and can choose the wrong order."], "values": {"unscreened_plasma_energy_of_free_electrons_eV": 2.48, "lowest_plasmon_eV": 14.42, "interband_onset_eV": null, "reflectance_percent": {"450 nm": 57, "550 nm": 57, "633 nm": 60, "650 nm": 60}, "permittivity_at_633_nm": {"ε1": 1.8, "ε2": 32}, "interband_ε2": {"0.5 eV": 31, "0.75 eV": 34, "1 eV": 24, "1.25 eV": 26, "1.5 eV": 31, "2 eV": 30, "3 eV": 16, "5 eV": 8.3}, "colour_CIELAB": {"L*": 81, "a*": 1, "b*": 1, "C*": 1}, "sunlight_absorbed_by_an_opaque_piece_percent": 43, "daylight_through_a_10_nm_film_percent": 16, "absorption_of_a_small_sphere_in_water_um2_per_um3": {"400 to 700 nm": 12, "700 to 1350 nm": 3.3}, "mean_interband_ε2_from_800_to_2500_nm": 29}, "structure": {"cell": {"a": 7.161}, "sites": [["Zr", "4a", 0, 0, 0], ["V", "4c", 0.25, 0.25, 0.25], ["Zn", "16e", 0.6249, 0.6249, 0.6249]], "relaxed_in": "r²SCAN", "starting_structure": "a calculated one from the Alexandria database"}, "ground_state": {"method": "r²SCAN", "program": "dft", "energy_above_hull_meV_per_atom": 0, "magnetic_order": "ferromagnetic"}, "notes_on_the_results": {"notes": ["The mean ε₁ first rises through zero at 0.48 eV, but with an ε₂ of 37 that is too damped to count as a plasmon. The lowest zero that is sharp, or has little loss, is the plasmon at 14.42 eV.", "Up to 8 eV, the mean ε₂ of the transitions between bands has local peaks of 35 at 1.7 eV and 13 at 6.0 eV. It is already over 1 at 0.3 eV, the lowest energy that is looked at, so no onset is given. A clear window, in which it stays under 1 just above the plasmon, is looked for only where the plasmon lies under 5 eV.", "Between 0.5 and 5 eV, a small sphere of it in water absorbs with its most prominent peak at 4.57 eV, where its cross-section for each volume is 60 μm² per μm³ and ε is −0.93 + 7.2i. The sphere's plasmon needs ε₁ near −3.5 and a small ε₂."]}, "run_times": {"this_property": ["r²SCAN single point with independent-particle optics (6 atoms, 1,024 k-points, 77 bands, k·p interpolation between the k-points, spin-polarised): 75 s on 4 vCPUs (AMD EPYC)."]}}